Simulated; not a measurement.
{"formula": "Dy2CdS4", "space_group": "Fd-3m", "property": "effective masses", "method": {"name": "r²SCAN+rVV10 without spin–orbit coupling or phonons, as the bare bands' conductivity masses, averaged over each edge's carriers at 300 K", "program": "Our DFT code and BoltzTraP2 26.3.1", "known_error": "We have no test with 4f electrons in the core, and in our tests against HSE06 with spin–orbit coupling, r²SCAN's mean masses were 8% off for the electrons of 12 semiconductors and 13% off for the holes of nine, which were mostly too light."}, "notes": ["The distance to the next band is the least at one k-point, among the states within 0.1 eV of the edge.", "Real 4f levels, which are left out, can lie within the gap, and then take the place of a band edge.", "Spin–orbit coupling splits a degenerate valence top, and in our tests on nine cubic crystals made the holes' density-of-states mass 1.8 times lighter.", "The remaining notes are on the crystal's structure and ground state.", "Dy is calculated as trivalent, with its 4f electrons held in the core, so their moment and levels are left out. Its PAW file is pslibrary's, regenerated with an added f projector that was set by agreement with VASP.", "The gap in r²SCAN+rVV10 is typically 20 to 30% too narrow, by our tests."], "structure": {"origin_choice": 2, "cell": {"a": 11.189}, "sites": [["Dy", "16c", 0, 0, 0], ["Cd", "8b", 0.375, 0.375, 0.375], ["S", "32e", 0.2433, 0.2433, 0.2433]], "relaxed_in": "r²SCAN+rVV10", "starting_structure": "a calculated one from the Materials Project"}, "values": {"electron_mass_mₑ": 0.27, "electron_density_of_states_mass_mₑ": 0.26, "effective_density_of_conduction_states_at_300_K_per_cm3": 3.3e+18, "conduction_bottom_at": "Γ", "distance_to_the_next_conduction_band_eV": 1.11, "hole_mass_mₑ": 1.0, "hole_density_of_states_mass_mₑ": 2.6, "effective_density_of_valence_states_at_300_K_per_cm3": 1e+20, "valence_top_at": "Γ", "distance_to_the_next_valence_band_eV": 0.0}, "ground_state": {"method": "r²SCAN+rVV10", "program": "our DFT code", "energy_above_hull_meV_per_atom": 16, "magnetic_order_without_4f_moments": "none"}, "notes_on_the_results": {"notes": ["Three bands meet at the valence top."]}, "run_times": {"this_property": ["Our DFT code, r²SCAN+rVV10 single point with band energies (14 atoms, 3×3×3 k-mesh, bands at 16 k-points): 7 s on 4 vCPUs (AMD EPYC).", "Our DFT code, r²SCAN+rVV10 single point with band energies, 5 runs (14 atoms, 3×3×3 k-mesh): from 8 s (bands at 40 k-points) to 17 s (bands at 320 k-points) on 16 vCPUs (AMD EPYC), summing to 61 s.", "BoltzTraP2, band interpolation and Boltzmann transport (14 atoms, 4 bands, 202 irreducible k-points): 6 s on 4 vCPUs (Intel Xeon).", "Together these used 17 vCPU-minutes."]}}